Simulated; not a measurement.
{"formula": "BaZnOTe", "space_group": "P6_3mc", "property": "Seebeck coefficient against doping and temperature", "of": {"carriers": "electrons"}, "method": {"name": "Boltzmann equation at a constant relaxation time, on r²SCAN's bands with spin–orbit coupling and without rVV10", "program": "The DFT code and BoltzTraP2 26.3.1", "known_error": "In our only tests with gaps over 1 eV in r²SCAN, on three oxides and TiCoSb, whose gaps reach 2.2 eV, it fell short of all 14 measured coefficients, typically by a third. Our checks add no k-points between the lines that a note describes, so a value can occasionally be off by several times what they show, above all where many bands cross near an edge, as in a supercell."}, "notes": ["Each mass is that of one parabolic band with as many electrons and the same conductivity or Seebeck coefficient.", "The values without an axis are for grains of all orientations side by side.", "While one sign of carrier conducts, the coefficient depends on how the relaxation time changes with energy, and not on its length. The second set of values has scattering in proportion to the density of states, which in doped crystals missed measurements by more, nearly always falling short, and sometimes had the wrong sign.", "Doping only moves the Fermi level in the static crystal's bands, which is crude at 10²¹ per cm³. Phonon drag and polarons are left out, and whether the crystal can be so doped or so heated isn't calculated.", "The remaining notes are on the crystal's structure and ground state.", "The gap in r²SCAN+rVV10 is typically 20 to 30% too narrow, by our tests.", "With spin–orbit coupling a gap in r²SCAN+rVV10 is usually too narrow, so it needn't be nearer the real one than the gap without."], "caution": "Some of these results are doubtful; see the notes after them.", "structure": {"cell": {"a": 4.302, "c": 12.691}, "sites": [["Ba", "2b", "1/3", "2/3", 0], ["Zn", "2a", 0, 0, 0.2037], ["O", "2a", 0, 0, 0.0549], ["Te", "2b", "1/3", "2/3", 0.285]], "relaxed_in": "r²SCAN+rVV10", "starting_structure": "a calculated one, made by putting other elements into a structure from the Materials Project or the Crystallography Open Database and relaxing it with the learned potential PET-OMat"}, "values": {"net_doping_per_cm3": [1e+18, 1e+19, 1e+20, 1e+21], "seebeck_coefficient_microvolt_per_K": {"300 K": [-342, -176, -71, -40], "600 K": [-480, -291, -142, -75], "900 K": [-570, -376, -208, -104]}, "seebeck_coefficient_with_scattering_by_density_of_states_microvolt_per_K": {"300 K": [-266, -90, -42, -14], "600 K": [-372, -186, -62, -14], "900 K": [-447, -255, -96, -18]}, "seebeck_coefficient_by_axis_microvolt_per_K": {"a": {"300 K": [-347, -180, -73, -40], "600 K": [-486, -297, -144, -75], "900 K": [-574, -380, -210, -104]}, "c": {"300 K": [-311, -135, -24, null], "600 K": [-414, -225, -93, null], "900 K": [-503, -311, -164, null]}}, "conductivity_over_relaxation_time_1e18_per_ohm_m_s": {"300 K": [0.12, 1.2, 11, 73], "600 K": [0.11, 1.1, 9.9, 72], "900 K": [0.099, 0.98, 9.1, 69]}, "conductivity_over_relaxation_time_by_axis_1e18_per_ohm_m_s": {"a": {"300 K": [0.16, 1.6, 15, 110], "600 K": [0.15, 1.5, 14, 100], "900 K": [0.14, 1.4, 13, 99]}, "c": {"300 K": [0.043, 0.37, 1.4, null], "600 K": [0.027, 0.24, 1.3, null], "900 K": [0.017, 0.16, 1.2, null]}}, "fermi_level_above_the_conduction_band_bottom_eV": {"300 K": [-0.03, 0.05, 0.19, 0.46], "600 K": [-0.14, -0.01, 0.16, 0.45], "900 K": [-0.28, -0.09, 0.12, 0.43]}, "conductivity_mass_in_electron_masses": {"300 K": [0.23, 0.24, 0.27, 0.38], "600 K": [0.26, 0.26, 0.28, 0.39], "900 K": [0.29, 0.29, 0.31, 0.41]}, "seebeck_mass_in_electron_masses": {"300 K": [0.31, 0.36, 0.53, 1.3], "600 K": [0.45, 0.47, 0.61, 1.3], "900 K": [0.6, 0.62, 0.74, 1.3]}, "highest_power_factor_over_relaxation_time_1e10_W_per_m_K2_s": {"300 K": 12, "600 K": 40, "900 K": 74}, "doping_at_that_power_factor_per_cm3": {"300 K": 7e+20, "600 K": 1e+21, "900 K": 1e+21}, "seebeck_coefficient_at_that_power_factor_microvolt_per_K": {"300 K": -46, "600 K": -76, "900 K": -104}, "with_a_coefficient_of_at_least_100_microvolt_per_K": {"highest_power_factor_over_relaxation_time_1e10_W_per_m_K2_s": {"300 K": 5.8, "600 K": 32}, "doping_at_that_power_factor_per_cm3": {"300 K": 5e+19, "600 K": 4e+20}, "seebeck_coefficient_at_that_power_factor_microvolt_per_K": {"300 K": -100, "600 K": -101}}, "gap_of_these_bands_eV": 2.35}, "ground_state": {"method": "r²SCAN+rVV10", "program": "dft", "energy_above_hull_meV_per_atom": 34, "magnetic_order": "none"}, "notes_on_the_results": {"notes": ["The bands have a gap of 2.35 eV, against a gap of 2.60 eV without spin–orbit coupling.", "The sums count the calculated bands' states within 1.2 eV of the band edges, with BoltzTraP2's limit on the Fermi function's argument (fd._FD_XMAX) set to 60. For the second set, our script finds the mean squared velocity at each energy in bins of 0.005 meV, on up to eight randomly shifted k-meshes.", "BoltzTraP2 interpolated the bands from 136 k-points that symmetry leaves distinct, and misses further points near the edges by about 1 meV. The crystal's lattice planes lie up to 12.7 Å apart, so each k-point near a band edge was put on a line of 12 across the zone, at right angles to those planes. As a check, the sums were repeated with lines of half as many, and with a Fourier series that is smoother from one line to the next, each time with other random shifts. That changes the given tables of Seebeck coefficients and conductivities by 4% or less, with a coefficient's size taken as at least 86 μV/K and at most 500. Any that it changes by over 5%, or doesn't give, is null, as is an axis's coefficient wherever its conductivity is. So is any mass or power factor that rests on one, or itself changes by over 10%, or whose best doping isn't settled.", "The highest power factor is sought among the dopings of 10¹⁷ to 10²¹ per cm³ that give the coefficient the carriers' own sign, and leave the Fermi level within 0.5 eV of the gap. At 900 K it is still rising at one of those limits. At 300 and 600 K its coefficient is under 100 μV/K in size, so the carriers' own conduction of heat would leave a poor thermoelectric."]}, "run_times": {"this_property": ["r²SCAN single point, 2 runs (8 atoms): 8 s (54 k-points) and 10 s (243 k-points) on 4 vCPUs (AMD EPYC).", "r²SCAN single point with band energies, 2 runs (8 atoms, 54 k-points): 7 s (bands at 3 k-points) and 13 s (bands at 48 k-points) on 4 vCPUs (AMD EPYC).", "r²SCAN+SOC single point with band energies, 2 runs (8 atoms, 54 k-points): 13 s (bands at 24 k-points) and 18 s (bands at 59 k-points) on 16 vCPUs (Intel Xeon).", "r²SCAN+SOC single point with band energies, 2 runs (8 atoms, 54 k-points): 24 s (bands at 6 k-points) and 30 s (bands at 10 k-points) on 4 vCPUs (Intel Xeon).", "r²SCAN+SOC single point with band energies (8 atoms, 54 k-points, bands at 71 k-points): 2.6 min on 4 vCPUs (Intel Xeon).", "BoltzTraP2, band interpolation and Boltzmann transport, 3 runs (8 atoms, 16 bands): from 30 s to 44 s (both of those: 136 irreducible k-points) on 4 vCPUs (AMD EPYC), summing to 1.9 min.", "Together these used 33 vCPU-minutes."]}}